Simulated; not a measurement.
{"formula": "KHg2AlS4", "space_group": "I222", "property": "electric field gradients and quadrupole couplings", "method": {"name": "r²SCAN+rVV10", "program": "dft", "known_error": "These runs use's own PAW data, which differ from the ground state's."}, "notes": ["The gradients are for atoms at rest. Vzz is the tensor's principal value of largest size. A coupling is the size of eQVzz/h, for the isotope's tabulated quadrupole moment Q (Stone, IAEA, INDC(NDS)-0833, 2021).", "Spin–orbit coupling is left out, which can move the gradients at and beside Hg. In our tests it moved some heavy elements' by next to nothing, and Bi's in Bi₂Se₃ by over half.", "We haven't compared a gradient at Hg with measurement, so the known error doesn't cover it.", "The remaining notes are on the crystal's structure and ground state.", "The gap in r²SCAN+rVV10 is typically 20 to 30% too narrow, by our tests."], "values": {"sites": {"K": {"Vzz_1e21_V_per_m2": 0.66, "asymmetry": 0.12, "isotope": "39K", "quadrupole_coupling_size_MHz": 0.96, "highest_NQR_line_MHz": 0.481}, "Hg": {"Vzz_1e21_V_per_m2": -62.3, "asymmetry": 0.18, "Vzz_axis": "towards a neighbouring S", "isotope": "201Hg", "quadrupole_coupling_size_MHz": 583, "highest_NQR_line_MHz": 293}, "Al": {"Vzz_1e21_V_per_m2": 0.179, "asymmetry": 0.14, "isotope": "27Al", "quadrupole_coupling_size_MHz": 0.635, "highest_NQR_line_MHz": 0.19}, "S": {"Vzz_1e21_V_per_m2": 13.3, "asymmetry": 0.75, "isotope": "33S", "quadrupole_coupling_size_MHz": 22.3, "highest_NQR_line_MHz": 12.2}}}, "structure": {"cell": {"a": 6.455, "b": 7.499, "c": 8.321}, "sites": [["K", "2a", 0, 0, 0], ["Hg", "4j", 0, 0.5, 0.185], ["Al", "2c", 0, 0, 0.5], ["S", "8k", 0.2003, 0.1807, 0.3469]], "relaxed_in": "r²SCAN+rVV10", "starting_structure": "a calculated one from the Alexandria database"}, "ground_state": {"method": "r²SCAN+rVV10", "program": "dft", "energy_above_hull_meV_per_atom": 33, "magnetic_order": "none"}, "run_times": {"this_property": ["r²SCAN+rVV10 single point with electric field gradients (8 atoms, 6×6×6 k-mesh): 49 s on 4 vCPUs (Intel Xeon)."]}}